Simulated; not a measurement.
{"series": "H beside P on the Si site of 4H-SiC in a stack of nitrided SiO₂ on the polar faces of 4H-SiC, by its depth at interface 1, the Si face, (0001), of 4H-SiC under nitrided SiO₂", "what_changes": "its depth, and with it the local bonds and strain, which differ from site to site", "about": "These values are gathered from the members' own records, and the series may have further members that aren't given here. A pair of members is compared in the methods that have both. The methods disagree on it if two put it in opposite orders, each by more than any stated margin, and it's otherwise too close to tell if one is within that margin. Signs are counted likewise. A percentage is null where the mean size is within the margin. Agreement between methods doesn't show that they're right.", "quantities": [{"quantity": "the binding energy against the free atoms or radicals, in eV, with the Fermi level at mid-gap in 4H-SiC", "methods_and_checks": ["Plane-wave PAW DFT, with waves that fade out about a cutoff of 510 eV and end at 561, the one k-point (¼, ¼, ¼) and 0.01 eV of Gaussian smearing. The meta-GGA r²SCAN and the screened hybrid HSE06 each relaxed all the atoms, at a fixed lattice. The learned potential PET-MAD proposed the forms. Each defect is in its lowest held charge, and a group such as OH is whole unless a note says otherwise. A layer's band edges are calculated apart, in the same functional on a k-mesh, and lined up by the potential at its inner atoms. They are the bulk material's, and lack a thin layer's confinement, though a monolayer's are those of the lone sheet. A crystal's have r²SCAN's shift from spin–orbit coupling, which nothing else has, and a glass's lie in the tails of its bands. Against 10 measured activation energies of H₂'s reaction with dangling bonds and of the H's loss, with zero-point terms, HSE06 was 0.35 eV off on average (16% of their size). That missed our marks, but beat predicting no change between like cases. The others' mean misses were: HISS 0.36 eV (17%), r²SCAN 0.39 eV (18%). At the Si and Ge of a channel, its barriers counted from H₂ in the gas were on average 0.33 eV too low (21%), and its energies to free an H atom 0.48 eV too high (18%). Some of the measured barriers count from H₂ dissolved in the oxide, which could move that first error by 0.1 eV (6%) either way. Those are all in Si, SiGe, SiC or SiO₂, and no other material's, passivant's or step's energy was checked. r²SCAN's anharmonic X–H stretches were on average 2.6% from 12 measured ones, some of them on free surfaces. That failed our check, as it did no better between like cases than predicting no change. Against 10 measured levels of dangling bonds at Si and SiC under SiO₂, HSE06 was 0.58 eV off on average (28% of the gap). That failed our check, as it did no better between like cases than predicting no change. On Si its +1/0 levels were on average 0.31 eV too low (28%), and its 0/−1 levels 0.13 eV too high (12%). On SiC those of a C adatom over a second-layer C, which may not be the measured centre, were 2.01 eV too high (62%). On the hollow site, which was tried afterwards, its +1/0 level was 0.43 eV too low (13%), and its 0/−1 level 0.92 eV too high (28%). Against 46 measured levels of main-group defects in bulk crystals, placed in the middle of such stacks' channels, HSE06 gave a value for 43, and was 0.13 eV off on average (7% of the gap). That missed our marks, but beat predicting no change between like cases. Against 24 measured levels of transition metals placed likewise, HSE06 was 0.18 eV off on average (13% of the gap). That passed our check. Against 9 measured levels in insulators, which are less surely assigned, HSE06 gave a value for 7, and was 0.54 eV off on average (8% of the insulator's calculated gap), mostly too low. That missed our marks, but beat predicting no change between like cases. Against 36 measured valence offsets at insulators, HSE06 was 0.73 eV off on average (36% of their size), mostly too low. That missed our marks, but beat predicting no change between like cases. HSE06's isotropic hyperfine couplings were a median of 22% from 9 measured ones. That missed our marks, but beat predicting no change between like cases."], "members": [{"member": "at a depth of 0.7 Å (Si172, which was bonded to three C and one N)", "note": "At mid-gap HSE06 has the charge +1 when bare, and 0 with the passivant. ", "HSE06": 2.71, "HISS": 2.65, "r²SCAN": 3.03}, {"member": "at a depth of 3.3 Å (Si136, which was bonded to four C)", "note": "At mid-gap HSE06 has the charge +1 when bare, and 0 with the passivant. In HSE06's charge +2 and 0 the passivant isn't bonded to P284, as it is in the rest. A level between the two sorts moves the passivant, which may have a barrier.", "HSE06": 0.75, "HISS": 0.63, "r²SCAN": 1.03}, {"member": "at a depth of 5.8 Å (Si107, which was bonded to four C)", "note": "At mid-gap HSE06 has the charge +1 when bare, and 0 with the passivant. In HSE06's charge +2 the passivant isn't bonded to P284, as it is in the rest. A level between the two sorts moves the passivant, which may have a barrier.", "HSE06": 0.13, "HISS": -0.02, "r²SCAN": 0.31}], "agreement": {"margin": 0.05, "all methods": {"on_each_member's_sign": {"agree": 2, "disagree": 0, "too_close_to_tell": 1}, "on_each_pair's_order": {"agree": 3, "disagree": 0}}, "HISS against HSE06": {"on_each_member's_sign": {"agree": 2, "disagree": 0, "too_close_to_tell": 1}, "on_each_pair's_order": {"agree": 3, "disagree": 0}, "mean_difference": -0.11, "mean_absolute_difference_as_percent_of_the_mean_size": 9.2, "mean_absolute_difference_in_changes_between_members_as_percent_of_their_mean_size": 3.5}, "r²SCAN against HSE06": {"on_each_member's_sign": {"agree": 3, "disagree": 0}, "on_each_pair's_order": {"agree": 3, "disagree": 0}, "mean_difference": 0.26, "mean_absolute_difference_as_percent_of_the_mean_size": 21.7, "mean_absolute_difference_in_changes_between_members_as_percent_of_their_mean_size": 5.4}}}, {"quantity": "the energy that passivation takes up, in eV, with atoms exchanged with their elements and the Fermi level at mid-gap in 4H-SiC", "methods_and_checks": ["Plane-wave PAW DFT, with waves that fade out about a cutoff of 510 eV and end at 561, the one k-point (¼, ¼, ¼) and 0.01 eV of Gaussian smearing. The meta-GGA r²SCAN and the screened hybrid HSE06 each relaxed all the atoms, at a fixed lattice. The learned potential PET-MAD proposed the forms. Each defect is in its lowest held charge, and a group such as OH is whole unless a note says otherwise. A layer's band edges are calculated apart, in the same functional on a k-mesh, and lined up by the potential at its inner atoms. They are the bulk material's, and lack a thin layer's confinement, though a monolayer's are those of the lone sheet. A crystal's have r²SCAN's shift from spin–orbit coupling, which nothing else has, and a glass's lie in the tails of its bands. Against 10 measured activation energies of H₂'s reaction with dangling bonds and of the H's loss, with zero-point terms, HSE06 was 0.35 eV off on average (16% of their size). That missed our marks, but beat predicting no change between like cases. The others' mean misses were: HISS 0.36 eV (17%), r²SCAN 0.39 eV (18%). At the Si and Ge of a channel, its barriers counted from H₂ in the gas were on average 0.33 eV too low (21%), and its energies to free an H atom 0.48 eV too high (18%). Some of the measured barriers count from H₂ dissolved in the oxide, which could move that first error by 0.1 eV (6%) either way. Those are all in Si, SiGe, SiC or SiO₂, and no other material's, passivant's or step's energy was checked. r²SCAN's anharmonic X–H stretches were on average 2.6% from 12 measured ones, some of them on free surfaces. That failed our check, as it did no better between like cases than predicting no change. Against 10 measured levels of dangling bonds at Si and SiC under SiO₂, HSE06 was 0.58 eV off on average (28% of the gap). That failed our check, as it did no better between like cases than predicting no change. On Si its +1/0 levels were on average 0.31 eV too low (28%), and its 0/−1 levels 0.13 eV too high (12%). On SiC those of a C adatom over a second-layer C, which may not be the measured centre, were 2.01 eV too high (62%). On the hollow site, which was tried afterwards, its +1/0 level was 0.43 eV too low (13%), and its 0/−1 level 0.92 eV too high (28%). Against 46 measured levels of main-group defects in bulk crystals, placed in the middle of such stacks' channels, HSE06 gave a value for 43, and was 0.13 eV off on average (7% of the gap). That missed our marks, but beat predicting no change between like cases. Against 24 measured levels of transition metals placed likewise, HSE06 was 0.18 eV off on average (13% of the gap). That passed our check. Against 9 measured levels in insulators, which are less surely assigned, HSE06 gave a value for 7, and was 0.54 eV off on average (8% of the insulator's calculated gap), mostly too low. That missed our marks, but beat predicting no change between like cases. Against 36 measured valence offsets at insulators, HSE06 was 0.73 eV off on average (36% of their size), mostly too low. That missed our marks, but beat predicting no change between like cases. HSE06's isotropic hyperfine couplings were a median of 22% from 9 measured ones. That missed our marks, but beat predicting no change between like cases."], "members": [{"member": "at a depth of 0.7 Å (Si172, which was bonded to three C and one N)", "note": "At mid-gap HSE06 has the charge +1 when bare, and 0 with the passivant. ", "HSE06": -0.45, "HISS": -0.39, "r²SCAN": -0.7}, {"member": "at a depth of 3.3 Å (Si136, which was bonded to four C)", "note": "At mid-gap HSE06 has the charge +1 when bare, and 0 with the passivant. In HSE06's charge +2 and 0 the passivant isn't bonded to P284, as it is in the rest. A level between the two sorts moves the passivant, which may have a barrier.", "HSE06": 1.52, "HISS": 1.63, "r²SCAN": 1.3}, {"member": "at a depth of 5.8 Å (Si107, which was bonded to four C)", "note": "At mid-gap HSE06 has the charge +1 when bare, and 0 with the passivant. In HSE06's charge +2 the passivant isn't bonded to P284, as it is in the rest. A level between the two sorts moves the passivant, which may have a barrier.", "HSE06": 2.13, "HISS": 2.29, "r²SCAN": 2.03}], "agreement": {"margin": 0.05, "all methods": {"on_each_member's_sign": {"agree": 3, "disagree": 0}, "on_each_pair's_order": {"agree": 3, "disagree": 0}}, "HISS against HSE06": {"on_each_member's_sign": {"agree": 3, "disagree": 0}, "on_each_pair's_order": {"agree": 3, "disagree": 0}, "mean_difference": 0.11, "mean_absolute_difference_as_percent_of_the_mean_size": 8.0, "mean_absolute_difference_in_changes_between_members_as_percent_of_their_mean_size": 3.9}, "r²SCAN against HSE06": {"on_each_member's_sign": {"agree": 3, "disagree": 0}, "on_each_pair's_order": {"agree": 3, "disagree": 0}, "mean_difference": -0.19, "mean_absolute_difference_as_percent_of_the_mean_size": 13.9, "mean_absolute_difference_in_changes_between_members_as_percent_of_their_mean_size": 5.8}}}, {"quantity": "the level +2/+1 with the passivant, in eV over the valence edge of 4H-SiC", "methods_and_checks": ["Plane-wave PAW DFT, with waves that fade out about a cutoff of 510 eV and end at 561, the one k-point (¼, ¼, ¼) and 0.01 eV of Gaussian smearing. The meta-GGA r²SCAN and the screened hybrid HSE06 each relaxed all the atoms, at a fixed lattice. The learned potential PET-MAD proposed the forms. Each defect is in its lowest held charge, and a group such as OH is whole unless a note says otherwise. A layer's band edges are calculated apart, in the same functional on a k-mesh, and lined up by the potential at its inner atoms. They are the bulk material's, and lack a thin layer's confinement, though a monolayer's are those of the lone sheet. A crystal's have r²SCAN's shift from spin–orbit coupling, which nothing else has, and a glass's lie in the tails of its bands. Against 10 measured activation energies of H₂'s reaction with dangling bonds and of the H's loss, with zero-point terms, HSE06 was 0.35 eV off on average (16% of their size). That missed our marks, but beat predicting no change between like cases. The others' mean misses were: HISS 0.36 eV (17%), r²SCAN 0.39 eV (18%). At the Si and Ge of a channel, its barriers counted from H₂ in the gas were on average 0.33 eV too low (21%), and its energies to free an H atom 0.48 eV too high (18%). Some of the measured barriers count from H₂ dissolved in the oxide, which could move that first error by 0.1 eV (6%) either way. Those are all in Si, SiGe, SiC or SiO₂, and no other material's, passivant's or step's energy was checked. r²SCAN's anharmonic X–H stretches were on average 2.6% from 12 measured ones, some of them on free surfaces. That failed our check, as it did no better between like cases than predicting no change. Against 10 measured levels of dangling bonds at Si and SiC under SiO₂, HSE06 was 0.58 eV off on average (28% of the gap). That failed our check, as it did no better between like cases than predicting no change. On Si its +1/0 levels were on average 0.31 eV too low (28%), and its 0/−1 levels 0.13 eV too high (12%). On SiC those of a C adatom over a second-layer C, which may not be the measured centre, were 2.01 eV too high (62%). On the hollow site, which was tried afterwards, its +1/0 level was 0.43 eV too low (13%), and its 0/−1 level 0.92 eV too high (28%). Against 46 measured levels of main-group defects in bulk crystals, placed in the middle of such stacks' channels, HSE06 gave a value for 43, and was 0.13 eV off on average (7% of the gap). That missed our marks, but beat predicting no change between like cases. Against 24 measured levels of transition metals placed likewise, HSE06 was 0.18 eV off on average (13% of the gap). That passed our check. Against 9 measured levels in insulators, which are less surely assigned, HSE06 gave a value for 7, and was 0.54 eV off on average (8% of the insulator's calculated gap), mostly too low. That missed our marks, but beat predicting no change between like cases. Against 36 measured valence offsets at insulators, HSE06 was 0.73 eV off on average (36% of their size), mostly too low. That missed our marks, but beat predicting no change between like cases. HSE06's isotropic hyperfine couplings were a median of 22% from 9 measured ones. That missed our marks, but beat predicting no change between like cases."], "members": [{"member": "at a depth of 0.7 Å (Si172, which was bonded to three C and one N)", "note": "In HSE06 these two charges are never the lowest together. ", "HSE06": 1.99, "HISS": 2.35, "TASK": 1.32, "r²SCAN": 1.41}, {"member": "at a depth of 3.3 Å (Si136, which was bonded to four C)", "note": "In HSE06's charge +2 and 0 the passivant isn't bonded to P284, as it is in the rest. A level between the two sorts moves the passivant, which may have a barrier.", "HSE06": 0.85, "HISS": 1.16, "TASK": 0.33, "r²SCAN": 0.33}, {"member": "at a depth of 5.8 Å (Si107, which was bonded to four C)", "note": "In HSE06 these two charges are never the lowest together. In HSE06's charge +2 the passivant isn't bonded to P284, as it is in the rest. A level between the two sorts moves the passivant, which may have a barrier.", "HSE06": 1.62, "HISS": 1.87, "TASK": 1.3, "r²SCAN": 1.12}], "agreement": {"margin": 0.05, "HISS against HSE06": {"on_each_member's_sign": {"agree": 3, "disagree": 0}, "on_each_pair's_order": {"agree": 3, "disagree": 0}, "mean_difference": 0.307, "mean_absolute_difference_as_percent_of_the_mean_size": 20.6, "mean_absolute_difference_in_changes_between_members_as_percent_of_their_mean_size": 9.6}, "TASK against HSE06": {"on_each_member's_sign": {"agree": 3, "disagree": 0}, "on_each_pair's_order": {"agree": 2, "disagree": 0, "too_close_to_tell": 1}, "mean_difference": -0.503, "mean_absolute_difference_as_percent_of_the_mean_size": 33.9, "mean_absolute_difference_in_changes_between_members_as_percent_of_their_mean_size": 30.7}, "r²SCAN against HSE06": {"on_each_member's_sign": {"agree": 3, "disagree": 0}, "on_each_pair's_order": {"agree": 3, "disagree": 0}, "mean_difference": -0.533, "mean_absolute_difference_as_percent_of_the_mean_size": 35.9, "mean_absolute_difference_in_changes_between_members_as_percent_of_their_mean_size": 7.0}}}, {"quantity": "the level +2/0 with the passivant, in eV over the valence edge of 4H-SiC", "methods_and_checks": ["Plane-wave PAW DFT, with waves that fade out about a cutoff of 510 eV and end at 561, the one k-point (¼, ¼, ¼) and 0.01 eV of Gaussian smearing. The meta-GGA r²SCAN and the screened hybrid HSE06 each relaxed all the atoms, at a fixed lattice. The learned potential PET-MAD proposed the forms. Each defect is in its lowest held charge, and a group such as OH is whole unless a note says otherwise. A layer's band edges are calculated apart, in the same functional on a k-mesh, and lined up by the potential at its inner atoms. They are the bulk material's, and lack a thin layer's confinement, though a monolayer's are those of the lone sheet. A crystal's have r²SCAN's shift from spin–orbit coupling, which nothing else has, and a glass's lie in the tails of its bands. Against 10 measured activation energies of H₂'s reaction with dangling bonds and of the H's loss, with zero-point terms, HSE06 was 0.35 eV off on average (16% of their size). That missed our marks, but beat predicting no change between like cases. The others' mean misses were: HISS 0.36 eV (17%), r²SCAN 0.39 eV (18%). At the Si and Ge of a channel, its barriers counted from H₂ in the gas were on average 0.33 eV too low (21%), and its energies to free an H atom 0.48 eV too high (18%). Some of the measured barriers count from H₂ dissolved in the oxide, which could move that first error by 0.1 eV (6%) either way. Those are all in Si, SiGe, SiC or SiO₂, and no other material's, passivant's or step's energy was checked. r²SCAN's anharmonic X–H stretches were on average 2.6% from 12 measured ones, some of them on free surfaces. That failed our check, as it did no better between like cases than predicting no change. Against 10 measured levels of dangling bonds at Si and SiC under SiO₂, HSE06 was 0.58 eV off on average (28% of the gap). That failed our check, as it did no better between like cases than predicting no change. On Si its +1/0 levels were on average 0.31 eV too low (28%), and its 0/−1 levels 0.13 eV too high (12%). On SiC those of a C adatom over a second-layer C, which may not be the measured centre, were 2.01 eV too high (62%). On the hollow site, which was tried afterwards, its +1/0 level was 0.43 eV too low (13%), and its 0/−1 level 0.92 eV too high (28%). Against 46 measured levels of main-group defects in bulk crystals, placed in the middle of such stacks' channels, HSE06 gave a value for 43, and was 0.13 eV off on average (7% of the gap). That missed our marks, but beat predicting no change between like cases. Against 24 measured levels of transition metals placed likewise, HSE06 was 0.18 eV off on average (13% of the gap). That passed our check. Against 9 measured levels in insulators, which are less surely assigned, HSE06 gave a value for 7, and was 0.54 eV off on average (8% of the insulator's calculated gap), mostly too low. That missed our marks, but beat predicting no change between like cases. Against 36 measured valence offsets at insulators, HSE06 was 0.73 eV off on average (36% of their size), mostly too low. That missed our marks, but beat predicting no change between like cases. HSE06's isotropic hyperfine couplings were a median of 22% from 9 measured ones. That missed our marks, but beat predicting no change between like cases."], "members": [{"member": "at a depth of 0.7 Å (Si172, which was bonded to three C and one N)", "HSE06": 1.04, "HISS": 1.35, "TASK": 0.45, "r²SCAN": 0.55}, {"member": "at a depth of 5.8 Å (Si107, which was bonded to four C)", "note": "In HSE06's charge +2 the passivant isn't bonded to P284, as it is in the rest. A level between the two sorts moves the passivant, which may have a barrier.", "HSE06": 1.36, "HISS": 1.69, "TASK": 1.06, "r²SCAN": 0.97}], "agreement": {"margin": 0.05, "HISS against HSE06": {"on_each_member's_sign": {"agree": 2, "disagree": 0}, "on_each_pair's_order": {"agree": 1, "disagree": 0}, "mean_difference": 0.32, "mean_absolute_difference_as_percent_of_the_mean_size": 26.7, "mean_absolute_difference_in_changes_between_members_as_percent_of_their_mean_size": 6.2}, "TASK against HSE06": {"on_each_member's_sign": {"agree": 2, "disagree": 0}, "on_each_pair's_order": {"agree": 1, "disagree": 0}, "mean_difference": -0.445, "mean_absolute_difference_as_percent_of_the_mean_size": 37.1, "mean_absolute_difference_in_changes_between_members_as_percent_of_their_mean_size": 90.6}, "r²SCAN against HSE06": {"on_each_member's_sign": {"agree": 2, "disagree": 0}, "on_each_pair's_order": {"agree": 1, "disagree": 0}, "mean_difference": -0.44, "mean_absolute_difference_as_percent_of_the_mean_size": 36.7, "mean_absolute_difference_in_changes_between_members_as_percent_of_their_mean_size": 31.2}}}, {"quantity": "the level +1/0 with the passivant, in eV over the valence edge of 4H-SiC", "methods_and_checks": ["Plane-wave PAW DFT, with waves that fade out about a cutoff of 510 eV and end at 561, the one k-point (¼, ¼, ¼) and 0.01 eV of Gaussian smearing. The meta-GGA r²SCAN and the screened hybrid HSE06 each relaxed all the atoms, at a fixed lattice. The learned potential PET-MAD proposed the forms. Each defect is in its lowest held charge, and a group such as OH is whole unless a note says otherwise. A layer's band edges are calculated apart, in the same functional on a k-mesh, and lined up by the potential at its inner atoms. They are the bulk material's, and lack a thin layer's confinement, though a monolayer's are those of the lone sheet. A crystal's have r²SCAN's shift from spin–orbit coupling, which nothing else has, and a glass's lie in the tails of its bands. Against 10 measured activation energies of H₂'s reaction with dangling bonds and of the H's loss, with zero-point terms, HSE06 was 0.35 eV off on average (16% of their size). That missed our marks, but beat predicting no change between like cases. The others' mean misses were: HISS 0.36 eV (17%), r²SCAN 0.39 eV (18%). At the Si and Ge of a channel, its barriers counted from H₂ in the gas were on average 0.33 eV too low (21%), and its energies to free an H atom 0.48 eV too high (18%). Some of the measured barriers count from H₂ dissolved in the oxide, which could move that first error by 0.1 eV (6%) either way. Those are all in Si, SiGe, SiC or SiO₂, and no other material's, passivant's or step's energy was checked. r²SCAN's anharmonic X–H stretches were on average 2.6% from 12 measured ones, some of them on free surfaces. That failed our check, as it did no better between like cases than predicting no change. Against 10 measured levels of dangling bonds at Si and SiC under SiO₂, HSE06 was 0.58 eV off on average (28% of the gap). That failed our check, as it did no better between like cases than predicting no change. On Si its +1/0 levels were on average 0.31 eV too low (28%), and its 0/−1 levels 0.13 eV too high (12%). On SiC those of a C adatom over a second-layer C, which may not be the measured centre, were 2.01 eV too high (62%). On the hollow site, which was tried afterwards, its +1/0 level was 0.43 eV too low (13%), and its 0/−1 level 0.92 eV too high (28%). Against 46 measured levels of main-group defects in bulk crystals, placed in the middle of such stacks' channels, HSE06 gave a value for 43, and was 0.13 eV off on average (7% of the gap). That missed our marks, but beat predicting no change between like cases. Against 24 measured levels of transition metals placed likewise, HSE06 was 0.18 eV off on average (13% of the gap). That passed our check. Against 9 measured levels in insulators, which are less surely assigned, HSE06 gave a value for 7, and was 0.54 eV off on average (8% of the insulator's calculated gap), mostly too low. That missed our marks, but beat predicting no change between like cases. Against 36 measured valence offsets at insulators, HSE06 was 0.73 eV off on average (36% of their size), mostly too low. That missed our marks, but beat predicting no change between like cases. HSE06's isotropic hyperfine couplings were a median of 22% from 9 measured ones. That missed our marks, but beat predicting no change between like cases."], "members": [{"member": "at a depth of 0.7 Å (Si172, which was bonded to three C and one N)", "note": "In HSE06 these two charges are never the lowest together. ", "HSE06": 0.09, "HISS": 0.36, "TASK": -0.42, "r²SCAN": -0.32}, {"member": "at a depth of 3.3 Å (Si136, which was bonded to four C)", "note": "In HSE06's charge +2 and 0 the passivant isn't bonded to P284, as it is in the rest. A level between the two sorts moves the passivant, which may have a barrier.", "HSE06": 1.49, "HISS": 1.85, "TASK": 1.24, "r²SCAN": 1.16}, {"member": "at a depth of 5.8 Å (Si107, which was bonded to four C)", "note": "In HSE06 these two charges are never the lowest together. In HSE06's charge +2 the passivant isn't bonded to P284, as it is in the rest. A level between the two sorts moves the passivant, which may have a barrier.", "HSE06": 1.11, "HISS": 1.51, "TASK": 0.82, "r²SCAN": 0.83}], "agreement": {"margin": 0.05, "HISS against HSE06": {"on_each_member's_sign": {"agree": 3, "disagree": 0}, "on_each_pair's_order": {"agree": 3, "disagree": 0}, "mean_difference": 0.343, "mean_absolute_difference_as_percent_of_the_mean_size": 38.3, "mean_absolute_difference_in_changes_between_members_as_percent_of_their_mean_size": 9.3}, "TASK against HSE06": {"on_each_member's_sign": {"agree": 2, "disagree": 1}, "on_each_pair's_order": {"agree": 3, "disagree": 0}, "mean_difference": -0.35, "mean_absolute_difference_as_percent_of_the_mean_size": 39.0, "mean_absolute_difference_in_changes_between_members_as_percent_of_their_mean_size": 18.6}, "r²SCAN against HSE06": {"on_each_member's_sign": {"agree": 2, "disagree": 1}, "on_each_pair's_order": {"agree": 3, "disagree": 0}, "mean_difference": -0.34, "mean_absolute_difference_as_percent_of_the_mean_size": 37.9, "mean_absolute_difference_in_changes_between_members_as_percent_of_their_mean_size": 9.3}}}]}